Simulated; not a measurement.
{"formula": "Ru2Si3", "space_group": "P-4c2", "property": "refractive index and optical absorption", "method": {"name": "r²SCAN by independent particles, moved to HSE06's gap, without excitons, local fields, phonons or spin–orbit coupling", "program": "dft", "known_error": "In our tests on 54 crystals with direct gaps over 1.2 eV, it missed the refractive index measured below the gap by 3% on average, while Abbe numbers were about a quarter too high, and absorption near the edge was often only half the measured."}, "notes": ["The onsets share the error of HSE06's gap. In our tests on 13 compounds of Ru, Rh or Os without moments, to which it gave under 2.3 eV, HSE06's gap was always wider than the measured one, by 0.35 eV on average.", "The remaining notes are on the crystal's structure and ground state.", "A real form can lie above another if it is made at high pressure or temperature. DFT can also misrank two forms, as r²SCAN puts rutile above anatase, and hcp Co above bcc.", "In an intermetallic compound, boride, carbide or silicide of a transition metal, the gap in r²SCAN can be too wide as well as too narrow."], "structure": {"cell": {"a": 5.568, "c": 8.861}, "sites": [["Ru", "2a", 0, 0, 0.25], ["Ru", "2d", 0.5, 0.5, 0], ["Ru", "4i", 0, 0.5, 0.1275], ["Si", "4e", 0.3286, 0.3286, 0.25], ["Si", "8j", 0.1443, 0.2963, 0.907]], "relaxed_in": "r²SCAN", "starting_structure": "a calculated one from the Materials Project"}, "values": {"refractive_index_at_long_wavelengths": 4.26, "electronic_permittivity": 18.1, "refractive_index_at_589_nm": 5.42, "refractive_index_at_589_nm_by_polarisation": {"across c": 5.32, "along c": 5.65}, "birefringence_at_long_wavelengths": 0.151, "birefringence_at_589_nm": 0.333, "abbe_number": null, "onset_of_direct_absorption_at_1_per_μm_eV": 1.61, "onset_above_band_gap_eV": 0.74, "onset_of_direct_absorption_at_10_per_μm_eV": 1.78, "direct_absorption_at_589_nm_per_μm": 26, "efficiency_of_an_ideal_solar_cell_0.5_μm_thick_by_direct_absorption_percent": 15.1}, "ground_state": {"method": "r²SCAN", "program": "dft", "energy_above_hull_meV_per_atom": 27, "magnetic_order": "none"}, "notes_on_the_results": {"notes": ["Every transition is moved up by 0.35 eV, which makes the least direct gap 0.87 eV, as in HSE06. That is also its band gap.", "The transition across r²SCAN's least direct gap, at Γ, is forbidden or nearly so: its Kane energy 2|p|²/m is under 0.01 eV. The first transition at that point whose mean Kane energy is 1 eV or more lies 1.47 eV higher.", "Direct absorption that is under 1 per μm, but can still matter in a thick piece, begins at the least direct gap of 0.87 eV.", "Some polarisation reaches 1 per μm at 1.51 eV, and at 1.65 eV all of them do, a spread of 0.14 eV. By axis, it is first reached at 1.65 eV across c and 1.51 eV along c.", "Up to 8 eV, the mean ε₂, smoothed, has peaks of 21 at 2.9 eV and 17 at 6.2 eV.", "Light of 589 nm lies above the direct gap, so the index there is the real part of a complex one, which we haven't tested and which can change fast with the wavelength. The mean index doesn't rise from 656 nm to 486, where it is 5.39 and 4.89, so it has no Abbe number.", "Sunlight (AM1.5G) offers 52.1 mA/cm² above the band gap of 0.87 eV, of which a film 500 nm thick on a mirror, with no reflection at its front, absorbs 28.9. With only the radiative loss of a perfect absorber with that gap, a film's efficiency would be 15.1%.", "The remaining notes are on the crystal's structure and ground state.", "The crystal lies 27 meV per atom above another structure of this formula, one from the Materials Project in space group Pbcn."]}, "run_times": {"this_property": ["HSE06 single point with band energies (20 atoms, 75 k-points, bands at 2 k-points): 40 s on 16 vCPUs (AMD EPYC).", "r²SCAN single point with independent-particle optics, 2 runs (20 atoms, 128 k-points): 43 s (1 k-point for the optics, 66 empty bands) and 14 min (100 empty bands) on 4 vCPUs (AMD EPYC).", "Together these used 70 vCPU-minutes."]}}